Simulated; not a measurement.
{"series": "Responses to fields and strains: Fluorite oxides with 4 Ce on cation sites, in a cell of 32 formula units, as a (001) film at 0% strain", "what_changes": "the host", "about": "These values are gathered from the members' own records, and the series may have further members that aren't given here. A pair of members is compared in the methods that have both. The methods disagree on it if two put it in opposite orders, each by more than any stated margin, and it's otherwise too close to tell if one is within that margin. Signs are counted likewise. A percentage is null where the mean size is within the margin. Agreement between methods doesn't show that they're right.", "quantities": [{"quantity": "the polar phase's static permittivity normal to the film", "methods_and_checks": ["DFT, for one domain at 0 K, from structures that the learned potential PET-MAD proposed. Each functional has its own relaxations. Against measurements, the static permittivity of stress-free cells in r²SCAN+rVV10 had errors of −31 to +145% (8 values) in HfO2 and its alloys and −11 to +27% (6 values) in ZrO2 and its alloys."], "members": [{"member": "Hf0.5Zr0.5O2", "r²SCAN+rVV10": 27.7, "r²SCAN": 28.5, "PBEsol": 28.9, "LDA": 27.5}, {"member": "HfO2", "r²SCAN+rVV10": 24.9, "r²SCAN": 25.6, "PBEsol": 26.1, "LDA": 24.7}, {"member": "ZrO2", "r²SCAN+rVV10": 31.6, "r²SCAN": 32.5, "PBEsol": 32.8, "LDA": 31.3}], "agreement": {"margin": 0.3, "all methods": {"on_each_member's_sign": {"agree": 3, "disagree": 0}, "on_each_pair's_order": {"agree": 3, "disagree": 0}}, "r²SCAN against r²SCAN+rVV10": {"on_each_member's_sign": {"agree": 3, "disagree": 0}, "on_each_pair's_order": {"agree": 3, "disagree": 0}, "mean_difference": 0.8, "mean_absolute_difference_as_percent_of_the_mean_size": 2.9, "mean_absolute_difference_in_changes_between_members_as_percent_of_their_mean_size": 3.0}, "PBEsol against r²SCAN+rVV10": {"on_each_member's_sign": {"agree": 3, "disagree": 0}, "on_each_pair's_order": {"agree": 3, "disagree": 0}, "mean_difference": 1.2, "mean_absolute_difference_as_percent_of_the_mean_size": 4.3, "mean_absolute_difference_in_changes_between_members_as_percent_of_their_mean_size": 0.0}, "LDA against r²SCAN+rVV10": {"on_each_member's_sign": {"agree": 3, "disagree": 0}, "on_each_pair's_order": {"agree": 3, "disagree": 0}, "mean_difference": -0.233, "mean_absolute_difference_as_percent_of_the_mean_size": 0.8, "mean_absolute_difference_in_changes_between_members_as_percent_of_their_mean_size": 1.5}}}, {"quantity": "the polar phase's e33, in C/m²", "methods_and_checks": ["DFT, for one domain at 0 K, from structures that the learned potential PET-MAD proposed. Each functional has its own relaxations. Signs are for an axis along the polarisation, as counted from the fluorite structure. This quantity wasn't checked against measurements in HfO2 or ZrO2."], "members": [{"member": "Hf0.5Zr0.5O2", "r²SCAN+rVV10": -1.64, "r²SCAN": -1.45, "PBEsol": -1.51, "LDA": -1.68}, {"member": "HfO2", "r²SCAN+rVV10": -1.56, "r²SCAN": -1.41, "PBEsol": -1.45, "LDA": -1.58}, {"member": "ZrO2", "r²SCAN+rVV10": -1.82, "r²SCAN": -1.58, "PBEsol": -1.65, "LDA": -1.87}], "agreement": {"margin": 0.015, "all methods": {"on_each_member's_sign": {"agree": 3, "disagree": 0}, "on_each_pair's_order": {"agree": 3, "disagree": 0}}, "r²SCAN against r²SCAN+rVV10": {"on_each_member's_sign": {"agree": 3, "disagree": 0}, "on_each_pair's_order": {"agree": 3, "disagree": 0}, "mean_difference": 0.193, "mean_absolute_difference_as_percent_of_the_mean_size": 11.6, "mean_absolute_difference_in_changes_between_members_as_percent_of_their_mean_size": 34.6}, "PBEsol against r²SCAN+rVV10": {"on_each_member's_sign": {"agree": 3, "disagree": 0}, "on_each_pair's_order": {"agree": 3, "disagree": 0}, "mean_difference": 0.137, "mean_absolute_difference_as_percent_of_the_mean_size": 8.2, "mean_absolute_difference_in_changes_between_members_as_percent_of_their_mean_size": 23.1}, "LDA against r²SCAN+rVV10": {"on_each_member's_sign": {"agree": 3, "disagree": 0}, "on_each_pair's_order": {"agree": 3, "disagree": 0}, "mean_difference": -0.0367, "mean_absolute_difference_as_percent_of_the_mean_size": 2.2, "mean_absolute_difference_in_changes_between_members_as_percent_of_their_mean_size": 11.5}}}, {"quantity": "the polar phase's d33 with its plane clamped, in pm/V", "methods_and_checks": ["DFT, for one domain at 0 K, from structures that the learned potential PET-MAD proposed. Each functional has its own relaxations. Signs are for an axis along the polarisation, as counted from the fluorite structure. This quantity wasn't checked against measurements in HfO2 or ZrO2."], "members": [{"member": "Hf0.5Zr0.5O2", "r²SCAN+rVV10": -4.39, "r²SCAN": -3.85, "PBEsol": -4.15, "LDA": -4.43}, {"member": "HfO2", "r²SCAN+rVV10": -4.04, "r²SCAN": -3.64, "PBEsol": -3.9, "LDA": -4.07}, {"member": "ZrO2", "r²SCAN+rVV10": -5.0, "r²SCAN": -4.27, "PBEsol": -4.63, "LDA": -5.02}], "agreement": {"margin": 0.05, "all methods": {"on_each_member's_sign": {"agree": 3, "disagree": 0}, "on_each_pair's_order": {"agree": 3, "disagree": 0}}, "r²SCAN against r²SCAN+rVV10": {"on_each_member's_sign": {"agree": 3, "disagree": 0}, "on_each_pair's_order": {"agree": 3, "disagree": 0}, "mean_difference": 0.557, "mean_absolute_difference_as_percent_of_the_mean_size": 12.4, "mean_absolute_difference_in_changes_between_members_as_percent_of_their_mean_size": 34.4}, "PBEsol against r²SCAN+rVV10": {"on_each_member's_sign": {"agree": 3, "disagree": 0}, "on_each_pair's_order": {"agree": 3, "disagree": 0}, "mean_difference": 0.25, "mean_absolute_difference_as_percent_of_the_mean_size": 5.6, "mean_absolute_difference_in_changes_between_members_as_percent_of_their_mean_size": 24.0}, "LDA against r²SCAN+rVV10": {"on_each_member's_sign": {"agree": 3, "disagree": 0}, "on_each_pair's_order": {"agree": 3, "disagree": 0}, "mean_difference": -0.03, "mean_absolute_difference_as_percent_of_the_mean_size": 0.7, "mean_absolute_difference_in_changes_between_members_as_percent_of_their_mean_size": 2.1}}}, {"quantity": "the tetragonal phase's static permittivity normal to the film, with its fourfold axis in the film's plane", "methods_and_checks": ["DFT, for one domain at 0 K, from structures that the learned potential PET-MAD proposed. Each functional has its own relaxations. Against measurements, the static permittivity of stress-free cells in r²SCAN+rVV10 had errors of −31 to +145% (8 values) in HfO2 and its alloys and −11 to +27% (6 values) in ZrO2 and its alloys."], "members": [{"member": "Hf0.5Zr0.5O2", "r²SCAN+rVV10": 97.1, "PBEsol": 97.7, "LDA": 63.2}, {"member": "HfO2", "note": "In every method the tetragonal cell has distorted with the cell's own period, and only 36% of the Hf and Zr that could have eight bonds keep them. That can halve its permittivity.", "r²SCAN+rVV10": 39.0, "r²SCAN": 42.0, "PBEsol": 41.9, "LDA": 41.3}, {"member": "ZrO2", "r²SCAN+rVV10": 65.3, "r²SCAN": 78.1, "PBEsol": 70.0, "LDA": 52.6}], "agreement": {"margin": 0.6, "all methods": {"on_each_member's_sign": {"agree": 3, "disagree": 0}, "on_each_pair's_order": {"agree": 3, "disagree": 0}}, "PBEsol against r²SCAN+rVV10": {"on_each_member's_sign": {"agree": 3, "disagree": 0}, "on_each_pair's_order": {"agree": 3, "disagree": 0}, "mean_difference": 2.73, "mean_absolute_difference_as_percent_of_the_mean_size": 4.1, "mean_absolute_difference_in_changes_between_members_as_percent_of_their_mean_size": 7.1}, "LDA against r²SCAN+rVV10": {"on_each_member's_sign": {"agree": 3, "disagree": 0}, "on_each_pair's_order": {"agree": 3, "disagree": 0}, "mean_difference": -14.8, "mean_absolute_difference_as_percent_of_the_mean_size": 24.3, "mean_absolute_difference_in_changes_between_members_as_percent_of_their_mean_size": 62.3}, "r²SCAN against r²SCAN+rVV10": {"on_each_member's_sign": {"agree": 2, "disagree": 0}, "on_each_pair's_order": {"agree": 1, "disagree": 0}, "mean_difference": 7.9, "mean_absolute_difference_as_percent_of_the_mean_size": 15.1, "mean_absolute_difference_in_changes_between_members_as_percent_of_their_mean_size": 37.3}}}, {"quantity": "the monoclinic phase's static permittivity normal to the film, with its long axis (when stress-free) along the film's normal and its twofold axis in the film's plane", "methods_and_checks": ["DFT, for one domain at 0 K, from structures that the learned potential PET-MAD proposed. Each functional has its own relaxations. Against measurements, the static permittivity of stress-free cells in r²SCAN+rVV10 had errors of −31 to +145% (8 values) in HfO2 and its alloys and −11 to +27% (6 values) in ZrO2 and its alloys."], "members": [{"member": "Hf0.5Zr0.5O2", "r²SCAN+rVV10": 17.4, "r²SCAN": 17.8, "PBEsol": 18.1, "LDA": 17.1}, {"member": "HfO2", "r²SCAN+rVV10": 16.6, "r²SCAN": 16.9, "PBEsol": 17.3, "LDA": 16.4}, {"member": "ZrO2", "r²SCAN+rVV10": 18.4, "r²SCAN": 18.7, "PBEsol": 18.9, "LDA": 17.8}], "agreement": {"margin": 0.2, "all methods": {"on_each_member's_sign": {"agree": 3, "disagree": 0}, "on_each_pair's_order": {"agree": 3, "disagree": 0}}, "r²SCAN against r²SCAN+rVV10": {"on_each_member's_sign": {"agree": 3, "disagree": 0}, "on_each_pair's_order": {"agree": 3, "disagree": 0}, "mean_difference": 0.333, "mean_absolute_difference_as_percent_of_the_mean_size": 1.9, "mean_absolute_difference_in_changes_between_members_as_percent_of_their_mean_size": 5.6}, "PBEsol against r²SCAN+rVV10": {"on_each_member's_sign": {"agree": 3, "disagree": 0}, "on_each_pair's_order": {"agree": 3, "disagree": 0}, "mean_difference": 0.633, "mean_absolute_difference_as_percent_of_the_mean_size": 3.6, "mean_absolute_difference_in_changes_between_members_as_percent_of_their_mean_size": 11.1}, "LDA against r²SCAN+rVV10": {"on_each_member's_sign": {"agree": 3, "disagree": 0}, "on_each_pair's_order": {"agree": 3, "disagree": 0}, "mean_difference": -0.367, "mean_absolute_difference_as_percent_of_the_mean_size": 2.1, "mean_absolute_difference_in_changes_between_members_as_percent_of_their_mean_size": 22.2}}}]}